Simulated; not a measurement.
{"formula": "Ca2OsIO6", "space_group": "C2/m", "property": "magnetic ground state among collinear orders", "method": {"name": "r²SCAN", "program": "dft", "known_error": "On insulators without a U in our tests, it told rightly whether a magnet has a net moment or is an antiferromagnet in 124 of 135, missed measured ordered moments by 0.4 μB on average, and gave an order to 9 of 22 that really have none. Its competing phases and elements may have used any of our builds. Put on one zero, their energies agreed within 0.13 meV per atom in nine of ten, but about one magnetic run in fifty ended in another state."}, "notes": ["The moments are spins alone, and a site's is that within a sphere whose radius is about 0.4 of its atom's shortest bond. That holds only a third to three quarters of a 4d or 5d ion's spin.", "A label such as O2 counts that element's sites, in the structure's order.", "The values with spin–orbit coupling rest on a further run, with no atom moved and the spins started along c. All the others leave it out.", "The magnetic orders were compared without spin–orbit coupling, which is strong on Os, and can change which is lowest."], "caution": "Some of these results are doubtful; see the notes after them.", "structure": {"cell": {"a": 7.173, "b": 8.837, "c": 5.359, "beta": 119.28}, "sites": [["Ca", "4g", 0, 0.2229, 0], ["Os", "2c", 0, 0, 0.5], ["I", "2d", 0, 0.5, 0.5], ["O", "4i", 0.1565, 0, 0.2896], ["O", "8j", 0.1778, 0.1493, 0.7437]], "relaxed_in": "r²SCAN", "starting_structure": "a calculated one from the Open Quantum Materials Database"}, "values": {"magnetic_order": "antiferromagnetic", "kind_of_order_is_decided_in_this_method": true, "net_moment_μB_per_formula_unit": 0.0, "site_moments_μB": {"Os": [0.35, -0.35], "O2": [0.06, -0.06]}, "with_spin_orbit": {"sizes_of_spin_moments_μB": {"Os": 0.34}}, "without_it_on_the_same_k_points": {"sizes_of_spin_moments_μB": {"Os": 0.35}}, "list_of_orders": [{"order": "spins opposed in all of the Os–Os pairs at 5.36 Å, half at 5.67 Å and half at 5.72 Å", "energy_meV_per_magnetic_atom": -12.4}, {"order": "the ground state's order (spins opposed in all of the Os–Os pairs at 5.36 Å, none at 5.67 Å and all at 5.72 Å)", "energy_meV_per_magnetic_atom": -11.6}, {"order": "spins opposed in all of the Os–Os pairs at 5.36 Å, all at 5.67 Å and none at 5.72 Å", "energy_meV_per_magnetic_atom": -11.5}, {"order": "spins opposed in none of the Os–Os pairs at 5.36 Å, none at 5.67 Å and all at 5.72 Å", "energy_meV_per_magnetic_atom": -11.2}, {"order": "parallel spins", "energy_meV_per_magnetic_atom": 0}]}, "ground_state": {"method": "r²SCAN", "program": "dft", "energy_above_hull_meV_per_atom": 36}, "notes_on_the_results": {"notes": ["By their coarse meshes of k-points, the list's energies can be several meV off.", "The crystal's relaxation began in space group P-1 with 10 atoms in the primitive cell, and ended within 0.03 Å of the higher symmetry of space group C2/m.", "Spins are opposed in all of the Os–Os pairs at 5.36 Å and in half at 5.69 Å. The spins form alternating (−1 1 1) layers, 4.4 Å apart.", "This is the lowest state found from ten collinear starts. The list's distances and energies, per Os, are from rougher runs with fewer k-points, on the structure relaxed from parallel spins. With the two compared states relaxed and with the full k-points, this state lies 16.7 meV per Os below parallel spins. The list leaves out further states, from −10.7 up.", "Without a U, the gap in r²SCAN of a compound with moments on an open d shell can be several times too narrow."]}}